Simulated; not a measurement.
{"formula": "Cs2WCl6", "space_group": "Fm-3m", "property": "orbital make-up of the electronic states", "method": {"name": "r²SCAN+U+rVV10 (U = 3 eV on W), with Löwdin's projections of the states", "program": "our DFT code", "known_error": "In our tests on eleven compounds of Cr to Ni, VASP's U, which acts on other orbitals than our DFT code's, gave the d states 1 to 9 points more of the valence edge, in one made the lowest empty state another band's, and moved the d states' centre up by up to 0.4 eV and the anion's p down by up to 0.6 in the five where those were compared, while another choice of orbitals often changes a share by 10 to 60% of itself."}, "notes": ["Our DFT code projects the states on free atoms' orbitals, made orthogonal by Löwdin's method, and our own script averages over energy, so counts and shares are approximate.", "A shell's centre is the mean energy of the middle 80% of its filled states, over all its element's atoms, and its marks are the means around their 10% and 90% points. Its count includes its share of the bonds, so a formally empty shell has one too.", "Energies are from the valence-band top, and states are counted down to −17 eV. A shell may have gaps between its marks, so its centre is a mean and needn't be a level. Weight in a distant band can pull a mark far out, and the centre too.", "The U lowers the filled states of the shell that it acts on and raises the empty ones, so these figures depend on its size.", "The shares of the highest filled and the lowest empty state are means over any states that are degenerate with them. Those within 0.3 eV can differ, since a flatter band nearby can outweigh that state.", "The rest of the states lies in shells that aren't named, such as most elements' outer s, or in no orbital, as between the atoms. Most metals' empty p shells aren't projected on, so their neighbours' counts and shares take in part of that weight.", "The empty d shell of Cs isn't projected on, so the other atoms' shares take in part of that weight.", "These states are calculated without spin–orbit coupling, which would split Cs 5p and W 5d.", "The remaining notes are on the crystal's structure and ground state.", "The magnetic orders were compared without spin–orbit coupling, which is strong on W, and can change which is lowest.", "r²SCAN+U+rVV10 can choose the wrong magnetic order, or give one to a crystal that really has none."], "caution": "The crystal's structure or ground state is in some doubt; see the notes after the results.", "structure": {"cell": {"a": 10.206}, "sites": [["Cs", "8c", 0.25, 0.25, 0.25], ["W", "4a", 0, 0, 0], ["Cl", "24e", 0.2354, 0, 0]], "relaxed_in": "r²SCAN+U+rVV10 (U = 3 eV on W)", "starting_structure": "a measured one from the Crystallography Open Database"}, "values": {"filled_shells": {"Cs 5p": {"electrons_per_atom": 6.0, "centre_eV": -6.76, "lower_mark_eV": -6.9, "upper_mark_eV": -6.2}, "W 5d": {"electrons_per_atom": 4.2, "centre_eV": null, "lower_mark_eV": null, "upper_mark_eV": -0.1}, "Cl 3p": {"electrons_per_atom": 5.5, "centre_eV": -2.44, "lower_mark_eV": -4.3, "upper_mark_eV": -1.3}}, "shares_within_0.3_eV_of_the_valence_band_top_percent": {"Cl 3p": 51, "W 5d": 46, "the rest": 3}, "shares_within_0.3_eV_of_the_conduction_band_bottom_percent": {"W 5d": 74, "Cl 3p": 23, "the rest": 4}, "shares_of_the_highest_filled_state_percent": {"Cl 3p": 54, "W 5d": 44, "the rest": 2}, "shares_of_the_lowest_empty_state_percent": {"W 5d": 74, "Cl 3p": 23, "the rest": 4}}, "ground_state": {"method": "r²SCAN+U+rVV10", "program": "our DFT code", "energy_above_hull_meV_per_atom": 0, "magnetic_order": "antiferromagnetic"}, "notes_on_the_results": {"notes": ["Part of W 5d lies far down, among the s bands, which pull its lower mark down to −8.7 eV, and can pull its centre too, which comes out at −3.38 eV, so neither is given as a value.", "The highest energy at which Cs 5p holds most of the states is −6.62 eV, and the next band begins 1.45 eV above that.", "The remaining notes are on the crystal's structure and ground state.", "The spins lie 7.2 Å or more apart and hardly couple, so they would be paramagnetic at all but the lowest temperatures.", "The electrons with a U may settle in several states, and this is the lowest that a search found in this cell.", "The gap in r²SCAN+U+rVV10 may be too narrow, but a U on Mo or W can also open a gap in a crystal that is really a metal."]}, "run_times": {"this_property": ["Our DFT code, r²SCAN+U+rVV10 single point with density of states (18 atoms, 75 k-points, 500-point k-mesh for the density of states, spin-polarised): 79 s on 16 vCPUs (AMD EPYC)."]}}